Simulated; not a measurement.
{"formula": "CrCmS3", "space_group": "Pnma", "property": "electric field gradients and quadrupole couplings", "method": {"name": "r²SCAN", "program": "dft", "known_error": "In our tests on 74 crystals, none a known magnet or with a U, 83 quadrupole couplings lay typically 10% from the measured ones, but small ones can be far off, and in four salts with nearly degenerate d orbitals Fe's Mössbauer splittings were mostly 1.6 to 3 times too large."}, "notes": ["The gradients are for atoms at rest. Vzz is the tensor's principal value of largest size. A coupling is the size of eQVzz/h, for the isotope's tabulated quadrupole moment Q (Stone, IAEA, INDC(NDS)-0833, 2021). A site's number counts its element's sites in the structure's order.", "Spin–orbit coupling is left out, which can move the gradients at and beside Cm. In our tests it moved some heavy elements' by next to nothing, and Bi's in Bi₂Se₃ by over half.", "The gradients are those of the magnetic state, whose order, uneven filling of the orbitals or slight distortion can give a site a gradient or an asymmetry that the structure's symmetry forbids. Where it makes a site's atoms differ, the largest is given. An NQR line leaves out the hyperfine field of that order, which would split it.", "The remaining notes are on the crystal's structure and ground state.", "Nearly all the compounds of Cm from which the hull is built are copies of like elements' compounds, so a missing competing phase is likelier than usual.", "r²SCAN can choose the wrong magnetic order, or give one to a crystal that really has none."], "caution": "Some of these results are doubtful; see the notes after them.", "structure": {"cell": {"a": 7.694, "b": 3.743, "c": 13.008}, "sites": [["Cr", "4c", 0.1555, 0.25, 0.0514], ["Cm", "4c", 0.408, 0.25, 0.8285], ["S", "4c", 0.0164, 0.25, 0.889], ["S", "4c", 0.1614, 0.25, 0.494], ["S", "4c", 0.3074, 0.25, 0.2106]], "relaxed_in": "r²SCAN", "starting_structure": "a guess, made by putting other elements into another crystal's structure, with its cell estimated from like compounds, by learned potentials and a fit to DFT's volumes"}, "values": {"sites": {"Cr": {"Vzz_1e21_V_per_m2": -2.13, "asymmetry": 0.64, "isotope": "53Cr", "quadrupole_coupling_size_MHz": 7.73, "highest_NQR_line_MHz": 4.12}, "Cm": {"Vzz_1e21_V_per_m2": null}, "S1": {"Vzz_1e21_V_per_m2": 1.02, "asymmetry": 0.86, "Vzz_axis": "along b", "isotope": "33S", "quadrupole_coupling_size_MHz": 1.72, "highest_NQR_line_MHz": 0.959}, "S2": {"Vzz_1e21_V_per_m2": -4.81, "asymmetry": 0.47, "Vzz_axis": "at 76° to its shortest bond (to Cr)", "isotope": "33S", "quadrupole_coupling_size_MHz": 8.07, "highest_NQR_line_MHz": 4.18}, "S3": {"Vzz_1e21_V_per_m2": -3.0, "asymmetry": 0.33, "Vzz_axis": "along b", "isotope": "33S", "quadrupole_coupling_size_MHz": 5.04, "highest_NQR_line_MHz": 2.56}}}, "ground_state": {"method": "r²SCAN", "program": "dft", "energy_above_hull_meV_per_atom": 0, "magnetic_order": "antiferromagnetic"}, "notes_on_the_results": {"notes": ["In 10²¹ V/m², Vzz comes out as −3.95 (asymmetry 0.22) at Cm. That isn't given as a value, since the f shell may be partly filled, and this calculation can't be relied on for which of its orbitals are filled.", "By Löwdin's projections, S1's p orbital along the axis of Vzz holds 1.56 electrons, and the two across it 1.56 each on average; S2's p orbital along the axis of Vzz holds 1.62 electrons, and the two across it 1.52 each on average; S3's p orbital along the axis of Vzz holds 1.60 electrons, and the two across it 1.54 each on average. These counts move charge from anions to cations, so they compare only between sites with like neighbours, and to about 0.03 electron. In our tests an imbalance of under 0.2 electron followed the gradient poorly.", "Where the asymmetry is near 1, Vzz's sign and axis say little.", "The remaining notes are on the crystal's structure and ground state.", "Without a U, the gap in r²SCAN of a compound with moments on an open d shell can be several times too narrow."]}, "run_times": {"this_property": ["r²SCAN single point with electric field gradients (20 atoms, 120 k-points, spin-polarised): 80 s on 16 vCPUs (Intel Xeon).", "r²SCAN single point (20 atoms, 120 k-points, spin-polarised): 87 s on 16 vCPUs (Intel Xeon).", "Together these used 45 vCPU-minutes."]}}